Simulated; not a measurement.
{"formula": "BaCuTe2O7", "space_group": "Ama2", "property": "vacancy", "of": {"defect": "O vacancy", "site": ["O", "4b", 0.25, 0.4811, 0.9738], "charge": 0}, "method": {"name": "r²SCAN supercell, relaxed in a fixed cell", "program": "dft", "known_error": "In 25 pure metals the vacancy's energy was 0.3 eV from the measured one on average and up to 1.1 eV off, and O's in twelve oxides 0.8 eV and up to 1.9; no alloy or metallic compound was checked, and of magnetic compounds only two oxides, whose O vacancies were 0.3 and 0.9 eV too high."}, "notes": ["It is in an antiferromagnetic supercell of 132 atoms that repeats every 11.0 Å.", "In the compound the chemical potential of O is at most its element's, and wherever it is lower, the vacancy costs less by as much.", "Only the neutral defect was calculated, though in a crystal with a gap a charged one may cost less.", "An element's sites are numbered in the order in which the structure lists them.", "The values leave out spin–orbit coupling.", "The remaining notes are on the crystal's structure and ground state.", "r²SCAN can choose the wrong magnetic order, or give one to a crystal that really has none."], "caution": "The crystal's structure or ground state is in some doubt; see the notes after the results.", "values": {"formation_energy_with_its_atom_put_in_its_element_eV": 1.98, "the_same_with_no_atom_moved_eV": 3.03, "element_as": "O₂ molecules", "change_of_net_moment_muB": 0.0}, "structure": {"cell": {"a": 5.492, "b": 15.6, "c": 7.226}, "sites": [["Ba", "4b", 0.25, 0.2094, 0], ["Cu", "4b", 0.25, 0.1317, 0.4908], ["Te", "4b", 0.25, 0.4224, 0.7407], ["Te", "4b", 0.25, 0.4289, 0.2448], ["O", "4a", 0, 0, 0.1331], ["O", "4b", 0.25, 0.3665, 0.4991], ["O", "4b", 0.25, 0.4811, 0.9738], ["O", "8c", 0.0023, 0.3435, 0.8109], ["O", "8c", 0.0073, 0.1449, 0.6879]], "relaxed_in": "r²SCAN", "starting_structure": "a measured one from the Crystallography Open Database"}, "ground_state": {"method": "r²SCAN", "program": "dft", "energy_above_hull_meV_per_atom": 0, "magnetic_order": "antiferromagnetic"}, "notes_on_the_results": {"notes": ["Of the sites that DFT relaxed, the cheapest is O3.", "Relaxing moves the nearest atoms: 2 Te by between 0.11 Å inwards and 0.19 Å outwards.", "The crystal's gap in r²SCAN is 1.68 eV, and the vacancy leaves no level deep in it, and no free electrons or holes. Its filled levels lie in the valence band or near it, so any electrons that it frees lie that low, which doesn't rule out a deep donor.", "A learned potential (PET-OMat) gave DFT its first guesses, and found no other low minimum by pushing the atoms around this vacancy. Also relaxed: O2, 0.67 eV higher (its largest move is Te's 0.20 Å and its highest filled level lies about 0.3 eV above the valence band); O4, 0.74 eV higher (its largest move is Cu's 0.22 Å); another O4, 0.74 eV higher (its largest move is Cu's 0.22 Å); O5, 0.80 eV higher; another O5, 0.80 eV higher; O1, 1.00 eV higher; another O1, 1.00 eV higher.", "The remaining notes are on the crystal's structure and ground state.", "Without a U, the gap in r²SCAN of a compound with moments on an open d shell can be several times too narrow."]}, "run_times": {"this_property": ["The learned potential PET-OMat, relaxations of a supercell with a vacancy (131 atoms, 8 defect positions): 4.5 min on 16 vCPUs (AMD EPYC).", "r²SCAN relaxation in a fixed cell, 9 runs (4 k-points, spin-polarised): from 91 s (131 atoms, 6 steps) to 3.4 min (131 atoms, 8 steps) on 16 vCPUs (AMD EPYC), summing to 21 min.", "r²SCAN single point, 10 runs (spin-polarised): from 17 s (44 atoms, 24 k-points) to 2.6 min (131 atoms, 8 k-points) on 16 vCPUs (AMD EPYC), summing to 13 min.", "r²SCAN single point (44 atoms, 12 k-points, spin-polarised): 16 s on 16 vCPUs (AMD EPYC).", "Together these used 10 vCPU-hours.", "Its runs, timed or not, include those on the perfect crystal, but not any shared ones behind its element's energy."]}}